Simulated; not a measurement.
{"material": "amorphous SiO₂/largely crystalline HfO₂ with an oxide layer of 75% P and 25% Ta", "family": "dipole layers between amorphous silica and largely crystalline hafnia", "design": {"dopant": "Ta", "codopant": "P", "share": 75}, "added_cations_1e14_per_cm2": {"P": 5.44, "Ta": 1.81}, "method": "Learned potentials made this structure. NEP89 quenched the two films, and PET-MAD relaxed them, and then, with every mass set to 25 u, melted the middle of the stack at 5000 K, held it at 3200 K for 4.5 ps, cooled it to 1400 K in 9 ps and then to 100 K, and relaxed it. r²SCAN at 500 eV (PAW, Γ point, dipole correction) then relaxed it for up to 12 steps, towards 0.12 eV/Å. Atoms tagged 0 stayed where the potentials put them, and those tagged 2 moved as one body. The undoped stacks' and crystalline oxides' values were calculated beforehand in the DFT code, with the same PAW files. A threshold shift is the vacuum step of a blank, which is the same stack with a layer of HfO₂, less this stack's. In trials with P alone, no chain of bonds joined the silica to the hafnia in 3 of 16 cells. The shift of such a cell is that of two separate faces with the oxide between them, and not of a bonded gate stack.", "check_against_measurements": "This method missed its check: for six elements, differences between mean shifts were 0.32 V off, where 0.25 was allowed and predicting no change gives 0.44. That supports a large change's direction, and not its size. The other quantities are unchecked.", "limits": "There is no silicon channel, gate metal or fixed charge, and the layer was put at the interface by hand. The potentials have no explicit long-range electrostatics. PET-MAD's energies favour large dipoles more than r²SCAN's do, so it probably exaggerates differences between layers. The slab's free faces can set its gap. The melt's height is fixed by an assumed volume for each oxide, which the added thickness mostly repeats.", "note": "This is one small glass. Its step scatters from glass to glass by 0.6 to 1.2 V, depending on the layer, so only the mean of many is a prediction. A state's shares are as the DFT code divides it among the atoms, and another division would give other shares.", "zero_of_the_shifts": "The blank only adds HfO₂ to HfO₂, which should shift nothing, yet its vacuum step lies 0.26 ± 0.05 V from that of the stack with no layer, for an unknown cause. So the zero of these shifts is unsure by about that much, and those from the blank were mostly more negative than the measured ones.", "r2SCAN": {"vacuum_step_hafnia_less_silica_eV": -1.435, "slab_gap_eV": 4.22, "highest_filled_state_shares": {"Si": 0.0, "O": 0.94, "Hf": 0.05, "P": 0.01, "Ta": 0.0}, "lowest_empty_state_shares": {"Si": 0.0, "O": 0.38, "Hf": 0.6, "P": 0.01, "Ta": 0.02}, "threshold_shift_V": -0.586, "largest_force_left_eV_per_angstrom": 0.083, "dopants": {"P": {"effective_coordination_number": 3.95, "oxygen_bond_angstrom": 1.535, "share_of_its_oxygens_on_Si": 0.13, "share_of_its_oxygens_on_Hf": 0.57}, "Ta": {"effective_coordination_number": 5.31, "oxygen_bond_angstrom": 1.943, "share_of_its_oxygens_on_Si": 0.36, "share_of_its_oxygens_on_Hf": 0.18}}, "Si_O_Si_bridges": 44, "oxygens_on_one_Si": 8, "O_O_bonds": 0}, "structure_from_the_learned_potentials": {"cell_angstrom": [10.5, 10.5, 30.0], "elements": "Si O O Si O O Si O O O O O O O O O O O Si Si O Si O O O O Si Si O O Si O O Si Si O Si O Si Si O O O O Si Si O O O O O O O Si Si O O O Si Si Si O O Si O O O Si O O O Si O Hf Hf O Hf O O O Hf O O Hf O O O O O O Hf Hf Hf O O O O Hf O Hf Hf O O Hf Hf O O Hf O Hf Hf O Hf O Hf O Hf O O O O O Hf O O Hf O O O Hf O O O O O O O O O O O Hf O Hf O O O O O P O P O O P Ta O O O P O Ta O P O P O O O O O O", "tags": "1101100101110010011011110110010001000101000001111001001000110110100010101112221221122122211212112222111212211222211211112211221211212112212211121111111111111111111111111111", "positions_angstrom": [[4.099, 10.09, 11.449], [3.187, 6.568, 9.787], [6.627, 9.704, 5.349], [9.761, 1.062, 11.063], [8.33, 6.623, 11.898], [6.718, 4.893, 7.543], [4.509, 2.993, 8.256], [5.888, 2.916, 9.093], [7.6, 8.615, 7.64], [1.036, 1.068, 15.394], [5.992, 5.754, 12.27], [6.919, 9.658, 9.905], [5.556, 5.339, 5.205], [1.045, 4.351, 5.866], [4.053, 9.853, 9.846], [8.348, 3.036, 8.206], [1.243, 9.675, 5.48], [7.464, 4.692, 10.17], [1.726, 6.418, 10.522], [0.204, 8.68, 6.256], [3.625, 8.705, 12.116], [7.128, 10.253, 11.392], [3.021, 0.694, 11.92], [0.962, 7.809, 10.198], [4.457, 6.346, 7.325], [8.123, 1.014, 11.166], [2.932, 7.544, 12.96], [7.862, 9.688, 6.425], [9.864, 2.401, 6.169], [0.93, 5.023, 10.16], [4.021, 10.445, 8.365], [7.293, 3.114, 5.758], [2.915, 6.08, 5.232], [0.954, 3.395, 9.847], [3.371, 5.82, 8.388], [4.822, 3.277, 6.676], [7.117, 3.914, 8.786], [10.367, 10.311, 10.164], [1.555, 5.878, 6.122], [7.064, 6.004, 11.056], [3.652, 4.265, 8.805], [3.831, 10.454, 5.245], [1.917, 5.953, 7.703], [3.85, 1.557, 8.455], [6.113, 4.17, 6.204], [2.852, 2.299, 12.095], [9.034, 8.091, 9.656], [7.052, 7.425, 14.097], [5.607, 0.001, 11.913], [1.891, 1.73, 6.098], [5.171, 9.845, 7.384], [2.239, 2.866, 10.714], [8.015, 0.734, 6.914], [0.844, 2.901, 6.602], [8.229, 7.769, 13.044], [9.223, 9.119, 5.748], [2.683, 10.059, 7.53], [0.941, 3.118, 8.216], [10.448, 8.83, 9.453], [7.502, 8.325, 9.224], [2.395, 0.167, 6.043], [2.137, 6.44, 12.091], [7.923, 9.215, 12.382], [8.362, 2.306, 6.735], [10.23, 0.973, 12.614], [4.749, 7.971, 5.326], [0.517, 7.113, 5.864], [4.431, 6.442, 5.711], [9.745, 7.741, 13.739], [0.293, 8.938, 7.863], [10.218, 2.498, 10.431], [5.069, 9.499, 5.784], [5.155, 6.295, 16.219], [9.052, 0.858, 19.601], [1.526, 2.582, 20.81], [3.693, 9.156, 22.975], [4.811, 7.407, 23.264], [6.176, 0.404, 24.736], [2.224, 7.458, 20.262], [3.692, 5.661, 22.976], [4.808, 0.406, 23.261], [1.364, 3.817, 16.036], [5.004, 0.226, 21.234], [7.474, 9.15, 24.365], [3.693, 2.158, 22.974], [3.182, 10.412, 18.204], [8.944, 5.653, 22.976], [6.22, 2.15, 22.778], [8.618, 0.4, 24.787], [9.423, 5.107, 16.389], [9.59, 9.219, 16.984], [2.226, 9.154, 24.369], [1.2, 5.741, 20.582], [3.369, 3.908, 24.788], [2.493, 4.246, 20.572], [10.448, 0.544, 21.047], [8.618, 3.899, 24.786], [4.808, 3.909, 23.262], [8.623, 7.402, 24.793], [7.471, 2.149, 24.362], [9.757, 1.183, 14.496], [3.783, 7.868, 17.74], [3.692, 1.989, 19.632], [2.223, 2.156, 24.364], [3.769, 8.846, 19.562], [0.927, 3.907, 24.738], [8.945, 9.15, 22.975], [0.836, 9.094, 20.608], [0.167, 8.735, 18.709], [10.062, 7.402, 23.267], [10.058, 3.901, 23.262], [0.974, 9.145, 22.785], [7.473, 5.651, 24.365], [8.63, 9.308, 20.013], [6.702, 9.297, 20.72], [3.375, 7.409, 24.795], [5.572, 2.044, 20.602], [10.235, 7.28, 21.116], [6.322, 2.903, 18.912], [7.291, 0.904, 20.481], [6.222, 9.148, 22.781], [6.181, 7.402, 24.738], [0.879, 5.608, 16.756], [7.373, 7.218, 20.536], [6.177, 3.905, 24.736], [2.223, 5.657, 24.368], [5.666, 9.242, 19.142], [0.97, 2.15, 22.78], [0.027, 3.847, 21.094], [9.007, 7.291, 19.337], [6.221, 5.652, 22.78], [2.492, 10.03, 20.577], [0.971, 5.65, 22.782], [5.247, 3.978, 21.165], [0.21, 5.894, 18.746], [3.369, 0.408, 24.786], [8.942, 2.149, 22.972], [1.397, 1.688, 18.949], [0.932, 7.401, 24.743], [0.927, 0.406, 24.737], [9.146, 0.467, 17.723], [5.872, 5.84, 20.482], [4.877, 7.51, 21.079], [10.059, 0.401, 23.263], [1.698, 8.236, 13.87], [7.415, 4.946, 14.878], [0.434, 7.82, 16.017], [9.152, 10.018, 15.164], [2.874, 5.686, 17.156], [8.364, 4.207, 15.78], [8.376, 7.839, 17.566], [2.864, 1.361, 18.467], [6.651, 7.091, 9.878], [3.106, 2.12, 17.15], [4.203, 6.438, 17.432], [2.313, 2.404, 15.349], [7.5, 3.714, 17.02], [7.596, 5.067, 19.218], [6.499, 2.279, 13.722], [5.124, 2.776, 13.776], [8.827, 2.878, 19.039], [5.721, 6.012, 14.234], [2.016, 2.71, 13.433], [0.538, 7.429, 14.513], [4.158, 1.982, 14.724], [7.604, 3.653, 18.6], [4.06, 6.895, 13.892], [4.389, 2.838, 12.361], [8.983, 2.963, 15.143], [4.89, 5.85, 18.696], [0.888, 5.966, 14.625], [4.941, 4.243, 14.303]]}, "structure_after_r2SCAN": {"cell_angstrom": [10.5, 10.5, 30.0], "elements": "Si O O Si O O Si O O O O O O O O O O O Si Si O Si O O O O Si Si O O Si O O Si Si O Si O Si Si O O O O Si Si O O O O O O O Si Si O O O Si Si Si O O Si O O O Si O O O Si O Hf Hf O Hf O O O Hf O O Hf O O O O O O Hf Hf Hf O O O O Hf O Hf Hf O O Hf Hf O O Hf O Hf Hf O Hf O Hf O Hf O O O O O Hf O O Hf O O O Hf O O O O O O O O O O O Hf O Hf O O O O O P O P O O P Ta O O O P O Ta O P O P O O O O O O", "tags": "1101100101110010011011110110010001000101000001111001001000110110100010101112221221122122211212112222111212211222211211112211221211212112212211121111111111111111111111111111", "positions_angstrom": [[4.15, 10.108, 11.422], [3.201, 6.606, 9.76], [6.627, 9.704, 5.349], [9.788, 1.104, 11.007], [8.354, 6.633, 11.811], [6.718, 4.893, 7.543], [4.509, 2.993, 8.256], [5.886, 2.924, 9.098], [7.6, 8.615, 7.64], [1.146, 1.0, 15.23], [5.982, 5.788, 12.156], [6.927, 9.694, 9.869], [5.556, 5.339, 5.205], [1.045, 4.351, 5.866], [4.085, 9.839, 9.83], [8.348, 3.036, 8.206], [1.243, 9.675, 5.48], [7.501, 4.703, 10.141], [1.746, 6.45, 10.499], [0.204, 8.68, 6.256], [3.709, 8.719, 12.085], [7.161, 10.294, 11.348], [3.066, 0.716, 11.861], [0.974, 7.841, 10.201], [4.457, 6.346, 7.325], [8.156, 1.05, 11.112], [3.003, 7.558, 12.905], [7.862, 9.688, 6.425], [9.864, 2.401, 6.169], [0.948, 5.054, 10.142], [4.021, 10.445, 8.365], [7.293, 3.114, 5.758], [2.915, 6.08, 5.232], [0.96, 3.431, 9.823], [3.371, 5.82, 8.388], [4.822, 3.277, 6.676], [7.117, 3.914, 8.786], [10.401, 10.36, 10.109], [1.555, 5.878, 6.122], [7.086, 6.025, 10.984], [3.652, 4.265, 8.805], [3.831, 10.454, 5.245], [1.917, 5.953, 7.703], [3.85, 1.557, 8.455], [6.113, 4.17, 6.204], [2.914, 2.327, 11.976], [9.042, 8.14, 9.668], [7.106, 7.443, 14.004], [5.649, 0.041, 11.884], [1.891, 1.73, 6.098], [5.171, 9.845, 7.384], [2.267, 2.864, 10.612], [8.015, 0.734, 6.914], [0.844, 2.901, 6.602], [8.279, 7.787, 12.947], [9.223, 9.119, 5.748], [2.683, 10.059, 7.53], [0.941, 3.118, 8.216], [10.46, 8.859, 9.449], [7.514, 8.354, 9.215], [2.395, 0.167, 6.043], [2.2, 6.454, 12.048], [7.97, 9.234, 12.296], [8.362, 2.306, 6.735], [10.29, 0.995, 12.54], [4.749, 7.971, 5.326], [0.517, 7.113, 5.864], [4.431, 6.442, 5.711], [9.824, 7.708, 13.565], [0.293, 8.938, 7.863], [10.22, 2.559, 10.418], [5.069, 9.499, 5.784], [5.288, 6.242, 16.067], [9.1, 0.862, 19.275], [1.557, 2.574, 20.494], [3.762, 9.176, 22.669], [4.88, 7.428, 22.958], [6.245, 0.425, 24.43], [2.287, 7.462, 19.977], [3.761, 5.682, 22.67], [4.878, 0.427, 22.956], [1.37, 3.743, 15.882], [5.073, 0.226, 20.921], [7.543, 9.17, 24.059], [3.762, 2.179, 22.668], [3.27, 10.412, 17.901], [9.013, 5.674, 22.67], [6.289, 2.171, 22.472], [8.688, 0.421, 24.481], [9.475, 5.126, 16.14], [9.612, 9.183, 16.74], [2.295, 9.175, 24.063], [1.273, 5.746, 20.304], [3.438, 3.929, 24.482], [2.535, 4.237, 20.262], [10.503, 0.578, 20.727], [8.687, 3.919, 24.48], [4.877, 3.93, 22.956], [8.692, 7.423, 24.487], [7.54, 2.17, 24.056], [9.831, 1.151, 14.41], [3.837, 7.836, 17.461], [3.734, 1.968, 19.389], [2.292, 2.177, 24.058], [3.838, 8.841, 19.27], [0.996, 3.928, 24.432], [9.014, 9.17, 22.669], [0.895, 9.103, 20.31], [0.219, 8.72, 18.431], [10.132, 7.422, 22.961], [10.128, 3.922, 22.957], [1.043, 9.166, 22.479], [7.543, 5.672, 24.059], [8.683, 9.335, 19.681], [6.765, 9.321, 20.412], [3.444, 7.43, 24.489], [5.628, 2.06, 20.309], [10.296, 7.297, 20.822], [6.355, 2.928, 18.622], [7.342, 0.931, 20.148], [6.291, 9.169, 22.475], [6.25, 7.423, 24.432], [0.943, 5.556, 16.536], [7.446, 7.243, 20.286], [6.246, 3.926, 24.43], [2.292, 5.678, 24.062], [5.741, 9.222, 18.833], [1.039, 2.171, 22.474], [0.075, 3.854, 20.793], [9.059, 7.258, 19.066], [6.29, 5.673, 22.474], [2.549, 10.038, 20.26], [1.04, 5.671, 22.476], [5.312, 3.992, 20.875], [0.257, 5.873, 18.496], [3.438, 0.429, 24.48], [9.012, 2.17, 22.666], [1.466, 1.677, 18.623], [1.001, 7.422, 24.437], [0.997, 0.427, 24.431], [9.239, 0.492, 17.388], [5.956, 5.856, 20.225], [4.941, 7.534, 20.783], [10.128, 0.422, 22.957], [1.754, 8.267, 13.769], [7.526, 4.941, 14.564], [0.468, 7.766, 15.855], [9.208, 9.936, 14.903], [2.954, 5.638, 16.894], [8.427, 4.221, 15.526], [8.398, 7.809, 17.316], [2.946, 1.353, 18.194], [6.662, 7.107, 9.82], [3.265, 2.15, 16.924], [4.263, 6.399, 17.209], [2.379, 2.376, 15.166], [7.494, 3.801, 16.74], [7.647, 5.075, 18.964], [6.564, 2.283, 13.53], [5.19, 2.778, 13.603], [8.866, 2.886, 18.692], [5.785, 6.013, 14.104], [2.061, 2.772, 13.288], [0.604, 7.407, 14.352], [4.217, 1.947, 14.502], [7.635, 3.676, 18.307], [4.106, 6.901, 13.851], [4.449, 2.883, 12.19], [9.042, 2.948, 14.963], [4.912, 5.83, 18.492], [0.976, 5.947, 14.428], [5.009, 4.227, 14.175]]}, "run_times": ["melt and quench of 2 cells with the learned potential PET-MAD, 64 runs (172 atoms): 2,113 to 5,304 s each on 4 vCPUs (AMD EPYC, Intel Xeon).", "r²SCAN relaxation, 128 runs (172 atoms): 117 to 1,075 s each on 16 vCPUs (AMD EPYC, Intel Xeon).", "HSE06 single point, 4 runs (172 atoms): 440 to 732 s each on 16 vCPUs (AMD EPYC, Intel Xeon)."]}